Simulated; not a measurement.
{"formula": "Fe2IrPt2", "space_group": "Immm", "property": "Mössbauer parameters", "of": {"nucleus": "193Ir"}, "method": {"name": "r²SCAN", "program": "dft", "known_error": "These runs use the DFT code's usual PAW data, as the ground state did."}, "notes": ["The hyperfine field rests on the calculated magnetic order, leaves out its orbital and dipolar parts, which can be as large, and isn't given as a value. It has hardly been tested at this nucleus, and may be several times off.", "Spin–orbit coupling is left out, which can move the gradients at and beside Ir and Pt. In our tests it moved some heavy elements' by next to nothing, and Bi's in Bi₂Se₃ by over half.", "The gradients are those of the magnetic state, whose order, uneven filling of the orbitals or slight distortion can give a site a gradient or an asymmetry that the structure's symmetry forbids.", "Where the asymmetry is near 1, the signs and Vzz's axis say little.", "The line was fitted to shifts from −2.26 to +0.26 mm/s, so one outside that range may be further off.", "The remaining notes are on the crystal's structure and ground state.", "r²SCAN puts the magnetic metals Cr, Fe and Co too low in energy beside many of their compounds, so one that has been made can seem unstable, most of all where that element is among its competing phases.", "r²SCAN can give a metal moments that are too large, or that the real one lacks, and can choose the wrong order."], "values": {"sites": {"Ir": {"isomer_shift_mm_per_s": 0.31, "quadrupole_splitting_mm_per_s": 2.42, "Vzz_1e21_V_per_m2": 13.9, "asymmetry": 0.91, "Vzz_axis": "along b", "contact_hyperfine_field_T": null}}}, "structure": {"cell": {"a": 2.786, "b": 3.558, "c": 14.169}, "sites": [["Fe", "4i", 0, 0, 0.4027], ["Ir", "2a", 0, 0, 0], ["Pt", "4i", 0, 0, 0.1918]], "relaxed_in": "r²SCAN", "starting_structure": "a calculated one from the Alexandria database"}, "ground_state": {"method": "r²SCAN", "program": "dft", "energy_above_hull_meV_per_atom": 56, "magnetic_order": "antiferromagnetic"}, "notes_on_the_results": {"notes": ["The parameters are for atoms at rest. Velocities are for the γ ray of 73 keV. The splitting has the sign of eQVzz, for the ground level's tabulated quadrupole moment Q of +751 mb (Stone, IAEA, INDC(NDS)-0833, 2021).", "At Ir the calculation gives a contact hyperfine field of zero.", "By Löwdin's projections in the DFT code, Ir's d orbitals hold 8.12 electrons, and dxy + dx²−y² − (dxz + dyz)/2 − dz² is −0.08, with z along the axis of Vzz. These counts move charge from anions to cations, so they compare only between sites with like neighbours, and to about 0.03 electron. A positive imbalance makes Vzz more positive, but uneven p orbitals, which aren't counted, often outweigh it.", "The isomer shift is against Ir metal, from the density at the nucleus by a straight line that is fitted to the measured shifts of 7 sites. So few sites make the known error itself unsure, and five of them are complex ions, which we calculated in salts of our own choice."]}, "run_times": {"this_property": ["r²SCAN single point with electric field gradients (10 atoms, 2,688 k-points, spin-polarised): 93 s on 16 vCPUs (Intel Xeon).", "r²SCAN single point with electric field gradients on a coarser k-mesh as a check (10 atoms, 1,326 k-points, spin-polarised): 38 s on 16 vCPUs (Intel Xeon).", "r²SCAN single point (10 atoms, 630 k-points, spin-polarised): 34 s on 16 vCPUs (AMD EPYC).", "Together these used 44 vCPU-minutes."]}}